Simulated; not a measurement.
{"formula": "C8H2Cl5N", "space_group": "P2_1/m", "property": "effective masses", "method": {"name": "r²SCAN+rVV10 without spin–orbit coupling or phonons, as the bare bands' conductivity masses, averaged over each edge's carriers at 300 K", "program": "The DFT code and BoltzTraP2 26.3.1"}, "notes": ["A carrier's mass is the harmonic mean over directions.", "The distance to the next band is the least at one k-point, among the states within 0.1 eV of the edge.", "Coordinates of k are in the reciprocal axes of the conventional cell.", "The remaining notes are on the crystal's structure and ground state.", "In a crystal of molecules, the gap in r²SCAN+rVV10 was typically 35 to 45% narrower than by G₀W₀ in our tests."], "structure": {"cell": {"a": 7.804, "b": 6.886, "c": 9.377, "beta": 98.2}, "sites": [["C", "2e", 0.0323, 0.25, 0.006], ["C", "2e", 0.0757, 0.25, 0.155], ["C", "2e", 0.6631, 0.25, 0.295], ["C", "2e", 0.7235, 0.25, 0.0246], ["C", "2e", 0.7683, 0.25, 0.1721], ["C", "2e", 0.8583, 0.25, 0.9412], ["C", "2e", 0.9358, 0.25, 0.3901], ["C", "2e", 0.9405, 0.25, 0.2353], ["H", "2e", 0.2097, 0.25, 0.2046], ["H", "2e", 0.5901, 0.25, 0.9731], ["N", "2e", 0.784, 0.25, 0.4277], ["Cl", "2e", 0.121, 0.25, 0.51], ["Cl", "2e", 0.1963, 0.25, 0.9013], ["Cl", "2e", 0.8109, 0.25, 0.7565], ["Cl", "4f", 0.4724, 0.539, 0.7088]], "relaxed_in": "r²SCAN+rVV10", "starting_structure": "a measured one from the Crystallography Open Database"}, "values": {"electron_mass_mₑ": 3.1, "electron_masses_by_direction_mₑ": {"at 3° from c": 1.8, "along b": 3.7, "at 3° from the normal to the bc plane": 6.4}, "electron_density_of_states_mass_mₑ": 3.0, "effective_density_of_conduction_states_at_300_K_per_cm3": 1.3e+20, "conduction_bottom_at": "zone-boundary point k = (0.5, 0, 0)", "distance_to_the_next_conduction_band_eV": 0.18, "hole_mass_mₑ": 4.2, "hole_masses_by_direction_mₑ": {"along b": 1.6, "along a": 17, "normal to the ab plane": 43}, "hole_density_of_states_mass_mₑ": 4.8, "effective_density_of_valence_states_at_300_K_per_cm3": 2.6e+20, "valence_top_at": "Γ", "distance_to_the_next_valence_band_eV": 0.41}, "ground_state": {"method": "r²SCAN+rVV10", "program": "dft", "energy_above_hull_meV_per_atom": 194, "magnetic_order": "none"}, "notes_on_the_results": {"notes": ["The remaining notes are on the crystal's structure and ground state.", "Its volume ends 6% smaller than in the measured structure from which it began. The calculation leaves out thermal and zero-point expansion."], "on_the_method": {"known_error": "We have no test on crystals of molecules or on bands as narrow as its electrons' and holes', whose masses depend strongly on the functional, and whose real carriers often hop as small polarons."}}, "run_times": {"this_property": ["r²SCAN+rVV10 single point with band energies, 5 runs (32 atoms, 24 k-points): from 9 s (bands at 39 k-points) to 33 s (bands at 320 k-points) on 16 vCPUs (AMD EPYC), summing to 1.9 min.", "BoltzTraP2, band interpolation and Boltzmann transport (32 atoms, 4 bands, 511 irreducible k-points): 6 s on 4 vCPUs (AMD EPYC).", "Together these used 30 vCPU-minutes."]}}